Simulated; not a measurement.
{"film": "amorphous In–Ga–Zn oxide (In:Ga:Zn = 2:2:1)", "defect": "none", "method": "Plane-wave PAW DFT in VASP 6.6.1, with the potentials In_d, Ga_d_GW, Zn, O and H, at 450 eV, in a periodic amorphous cell of about 72 metal atoms, made self-consistent at the one k-point (¼, ¼, ¼). Each run begins with a rough one in PBEsol, which in a charged cell gives a BRMIX warning, as it starts from neutral atoms. Every run is a single point at a structure that r²SCAN relaxed in our DFT code, in a cell that a learned potential had quenched. The O K edge is the absorption of X-rays by one O's 1s electron, in the dipole approximation, as the mean of three polarisations. The cell is made self-consistent, without spin, with a whole 1s electron or half of one taken from that O and from the cell, in the meta-GGA r²SCAN or LAK. With that density held, the empty levels are found at four special k-points. A line's energy is its level, plus the cost in total energy of the whole hole in the same functional, plus one constant for each method, which puts crystalline ZnO's highest peak at 537.6 eV, the median of seven published spectra, which span 1.1 eV. Lines are Gaussians, 1 eV wide at half height, and there are no vibrations or excitations of a second electron. Everything is for 528 to 548 eV. The edge is where the cross-section first reaches 0.25 Mb, the mean energy is weighted by it, and a peak is a maximum that stands out by 3% of the highest. An initial-state shift is the depth of r²SCAN's 1s level with no hole, less the mean in the perfect cell. The O were drawn at random. In, Ga and Zn count as bonded to O within 2.65, 2.35 and 2.5 Å, and to H within 2.45, 2.2 and 2.25, and H to O within 1.3.", "film's_making": "The film is modelled by 8 cubic, periodic and stoichiometric cells of 168 atoms, with no surface and no hydrogen of their own. A learned potential cooled each from a melt, at 10 K/ps from 1,900 to 700 K, at no pressure. r²SCAN relaxed the cells to zero pressure, though a cube keeps a shear stress of about 1 GPa, and aged them: it put a vacancy (neutral, and +2) or a proton at each O, or a hydride beside each metal atom, relaxed, undid that and relaxed again, and kept any form that was over 0.04 eV lower with no O–O or metal–metal bond. A wider search can still find lower ones. A sputtered or ALD film isn't made so, and its structure may differ.", "known_errors": "At three sites in r²SCAN with a whole hole, a 3×3×3 mesh in place of the four k-points changed the cross-section by 1% on average, and moved the edge and peaks by at most 0.1 eV, though a faint peak can come or go. No larger cell was tried, and no second code has repeated a spectrum.", "lab_check": "Six measured peaks of crystalline β-Ga₂O₃, In₂O₃ and Mg(OH)₂ were compared with our nearest ones. On the scale that we had fixed beforehand, from the highest peaks of ZnO and MgO, r²SCAN's with a whole hole were 1.0 eV off on average, or 30% of the peaks' spacing, which misses our bar of 15%. That matched different peaks of MgO, so after seeing the spectra we set the scale here on ZnO alone. On it the miss is 0.5 eV (15%) with a whole hole in either functional, which is no fresh test. Half a hole does as well on the oxides, but gives no separate first peak in the hydroxide. The heights weren't checked, and we found no measured spectrum of a film like these or of a defect.", "series": "O K edges: perfect cells of amorphous In–Ga–Zn oxide (In:Ga:Zn = 2:2:1)", "cell": {"name": "cell 7", "atoms": "In28 Ga28 Zn14 O98", "side_Å": 12.85, "film's_density_g/cm³": 5.88}, "atoms": [{"O": "atom 153", "neighbours_(and_how_many_O_each_metal_has)": "Ga at 1.89 Å (4 O), In at 2.13 Å (5 O), In at 2.27 Å (5 O), In at 2.32 Å (5 O)", "initial-state_shift_in_r²SCAN_eV": 0.46, "cross-section_in_Mb_at_every_0.5_eV_from_528_eV": {"r²SCAN, whole hole": "0.00 0.00 0.00 0.00 0.00 0.00 0.01 0.06 0.24 0.54 0.85 1.17 1.25 1.08 0.80 0.52 0.48 0.59 0.64 0.64 0.67 0.65 0.60 0.62 0.67 0.65 0.59 0.53 0.46 0.42 0.43 0.42 0.39 0.36 0.34 0.35 0.37 0.34 0.30 0.29 0.30"}, "peaks_in_eV_(and_Mb)": {"r²SCAN, whole hole": "533.8 (1.26), 538.1 (0.68), 540.1 (0.67)", "r²SCAN, half a hole": "534.2 (1.25), 537.8 (0.82), 540.0 (0.82), 545.6 (0.45)", "LAK, whole hole": "533.8 (1.25), 538.1 (0.64), 540.2 (0.65)"}, "edge_eV": {"r²SCAN, whole hole": 532.02, "r²SCAN, half a hole": 531.85, "LAK, whole hole": 531.97}, "mean_energy_eV": {"r²SCAN, whole hole": 538.52, "r²SCAN, half a hole": 538.74, "LAK, whole hole": 538.5}}, {"O": "atom 92", "neighbours_(and_how_many_O_each_metal_has)": "Ga at 1.82 Å (4 O), Ga at 2.06 Å (5 O), Zn at 2.06 Å (4 O), In at 2.25 Å (6 O)", "initial-state_shift_in_r²SCAN_eV": 0.29, "cross-section_in_Mb_at_every_0.5_eV_from_528_eV": {"r²SCAN, whole hole": "0.00 0.00 0.00 0.00 0.00 0.00 0.02 0.06 0.18 0.35 0.54 0.76 0.99 1.15 1.11 0.84 0.68 0.64 0.65 0.71 0.73 0.74 0.75 0.70 0.62 0.53 0.57 0.62 0.59 0.51 0.48 0.44 0.40 0.41 0.44 0.49 0.49 0.44 0.36 0.28 0.24"}, "peaks_in_eV_(and_Mb)": {"r²SCAN, whole hole": "534.7 (1.17), 538.8 (0.75), 541.6 (0.62), 545.7 (0.50)", "r²SCAN, half a hole": "534.8 (1.18), 539.2 (0.88), 541.6 (0.79), 545.2 (0.61)", "LAK, whole hole": "534.7 (1.10), 538.9 (0.73), 541.6 (0.59), 545.7 (0.50)"}, "edge_eV": {"r²SCAN, whole hole": 532.23, "r²SCAN, half a hole": 532.4, "LAK, whole hole": 532.08}, "mean_energy_eV": {"r²SCAN, whole hole": 538.95, "r²SCAN, half a hole": 539.28, "LAK, whole hole": 538.94}}, {"O": "atom 77", "neighbours_(and_how_many_O_each_metal_has)": "Ga at 1.88 Å (4 O), Ga at 1.90 Å (4 O), In at 2.12 Å (6 O)", "initial-state_shift_in_r²SCAN_eV": 0.43, "cross-section_in_Mb_at_every_0.5_eV_from_528_eV": {"r²SCAN, whole hole": "0.00 0.00 0.00 0.00 0.00 0.00 0.01 0.03 0.08 0.22 0.53 0.91 1.18 1.19 0.97 0.80 0.84 0.94 0.97 0.89 0.85 0.83 0.73 0.61 0.51 0.41 0.35 0.31 0.29 0.30 0.33 0.35 0.32 0.29 0.31 0.33 0.34 0.35 0.35 0.37 0.41"}, "peaks_in_eV_(and_Mb)": {"r²SCAN, whole hole": "534.2 (1.22), 536.8 (0.98), 543.4 (0.35)", "r²SCAN, half a hole": "534.6 (1.12), 538.3 (1.16), 543.1 (0.43)", "LAK, whole hole": "534.2 (1.20), 536.7 (0.94), 543.4 (0.35)"}, "edge_eV": {"r²SCAN, whole hole": 532.57, "r²SCAN, half a hole": 532.6, "LAK, whole hole": 532.56}, "mean_energy_eV": {"r²SCAN, whole hole": 538.46, "r²SCAN, half a hole": 538.82, "LAK, whole hole": 538.45}}, {"O": "atom 74", "neighbours_(and_how_many_O_each_metal_has)": "Ga at 1.87 Å (4 O), Zn at 1.97 Å (4 O), Zn at 2.07 Å (5 O), In at 2.36 Å (6 O)", "initial-state_shift_in_r²SCAN_eV": 0.26, "cross-section_in_Mb_at_every_0.5_eV_from_528_eV": {"r²SCAN, whole hole": "0.00 0.00 0.00 0.00 0.00 0.00 0.01 0.03 0.10 0.23 0.40 0.63 0.90 1.04 1.08 1.13 1.10 1.19 1.32 1.13 0.92 0.82 0.66 0.48 0.37 0.33 0.34 0.36 0.33 0.29 0.29 0.30 0.30 0.29 0.27 0.27 0.27 0.29 0.30 0.29 0.28"}, "peaks_in_eV_(and_Mb)": {"r²SCAN, whole hole": "536.9 (1.32)", "r²SCAN, half a hole": "537.0 (1.61)", "LAK, whole hole": "535.5 (1.13), 536.8 (1.27)"}, "edge_eV": {"r²SCAN, whole hole": 532.57, "r²SCAN, half a hole": 532.62, "LAK, whole hole": 532.55}, "mean_energy_eV": {"r²SCAN, whole hole": 538.24, "r²SCAN, half a hole": 538.6, "LAK, whole hole": 538.21}}, {"O": "atom 139", "neighbours_(and_how_many_O_each_metal_has)": "Ga at 1.95 Å (5 O), Ga at 2.05 Å (5 O), In at 2.19 Å (5 O), In at 2.29 Å (6 O)", "initial-state_shift_in_r²SCAN_eV": -0.09, "cross-section_in_Mb_at_every_0.5_eV_from_528_eV": {"r²SCAN, whole hole": "0.00 0.00 0.00 0.00 0.00 0.00 0.02 0.07 0.18 0.37 0.70 0.99 1.07 1.21 1.20 0.95 0.67 0.48 0.48 0.62 0.71 0.66 0.56 0.52 0.54 0.55 0.56 0.59 0.62 0.58 0.47 0.40 0.37 0.36 0.36 0.36 0.36 0.37 0.36 0.35 0.34"}, "peaks_in_eV_(and_Mb)": {"r²SCAN, whole hole": "534.7 (1.25), 538.0 (0.71), 542.1 (0.62)", "r²SCAN, half a hole": "534.9 (1.34), 537.8 (0.88), 541.9 (0.77)", "LAK, whole hole": "534.7 (1.23), 537.9 (0.68), 542.2 (0.59)"}, "edge_eV": {"r²SCAN, whole hole": 532.21, "r²SCAN, half a hole": 532.17, "LAK, whole hole": 532.16}, "mean_energy_eV": {"r²SCAN, whole hole": 538.67, "r²SCAN, half a hole": 538.91, "LAK, whole hole": 538.64}}, {"O": "atom 157", "neighbours_(and_how_many_O_each_metal_has)": "Ga at 1.94 Å (5 O), In at 2.05 Å (4 O), In at 2.17 Å (6 O), In at 2.34 Å (6 O)", "initial-state_shift_in_r²SCAN_eV": 0.52, "cross-section_in_Mb_at_every_0.5_eV_from_528_eV": {"r²SCAN, whole hole": "0.00 0.00 0.00 0.00 0.00 0.01 0.07 0.20 0.32 0.45 0.63 0.74 0.75 0.74 0.70 0.70 0.74 0.78 0.83 0.90 0.94 0.92 0.84 0.81 0.79 0.76 0.61 0.48 0.40 0.35 0.32 0.29 0.27 0.27 0.26 0.24 0.25 0.26 0.27 0.27 0.28"}, "peaks_in_eV_(and_Mb)": {"r²SCAN, whole hole": "533.8 (0.75), 538.1 (0.95)", "r²SCAN, half a hole": "534.1 (0.80), 539.2 (1.15)", "LAK, whole hole": "534.2 (0.73), 538.0 (0.90)"}, "edge_eV": {"r²SCAN, whole hole": 531.69, "r²SCAN, half a hole": 531.69, "LAK, whole hole": 531.62}, "mean_energy_eV": {"r²SCAN, whole hole": 538.41, "r²SCAN, half a hole": 538.7, "LAK, whole hole": 538.4}}, {"O": "atom 102", "neighbours_(and_how_many_O_each_metal_has)": "Ga at 1.84 Å (4 O), Zn at 1.92 Å (4 O), In at 2.20 Å (6 O)", "initial-state_shift_in_r²SCAN_eV": -0.33, "cross-section_in_Mb_at_every_0.5_eV_from_528_eV": {"r²SCAN, whole hole": "0.00 0.00 0.00 0.00 0.00 0.01 0.05 0.13 0.27 0.49 0.77 1.01 0.97 0.77 0.63 0.67 0.75 0.80 0.84 0.80 0.68 0.64 0.66 0.65 0.59 0.52 0.51 0.47 0.41 0.40 0.41 0.36 0.34 0.36 0.35 0.36 0.43 0.49 0.53 0.52 0.48"}, "peaks_in_eV_(and_Mb)": {"r²SCAN, whole hole": "533.7 (1.03), 537.0 (0.84), 547.2 (0.53)", "r²SCAN, half a hole": "533.8 (0.94), 536.9 (0.98), 538.9 (0.90), 547.0 (0.60)", "LAK, whole hole": "533.5 (1.00), 536.9 (0.80), 539.2 (0.64), 547.1 (0.52)"}, "edge_eV": {"r²SCAN, whole hole": 531.93, "r²SCAN, half a hole": 531.85, "LAK, whole hole": 531.8}, "mean_energy_eV": {"r²SCAN, whole hole": 538.88, "r²SCAN, half a hole": 539.14, "LAK, whole hole": 538.83}}, {"O": "atom 140", "neighbours_(and_how_many_O_each_metal_has)": "Ga at 1.91 Å (5 O), Zn at 2.08 Å (4 O), In at 2.16 Å (6 O), In at 2.17 Å (6 O)", "initial-state_shift_in_r²SCAN_eV": -0.04, "cross-section_in_Mb_at_every_0.5_eV_from_528_eV": {"r²SCAN, whole hole": "0.00 0.00 0.00 0.00 0.00 0.00 0.02 0.05 0.12 0.26 0.49 0.74 0.97 1.17 1.20 0.95 0.71 0.66 0.67 0.74 0.76 0.73 0.81 0.86 0.80 0.72 0.66 0.55 0.47 0.43 0.39 0.34 0.29 0.27 0.25 0.26 0.26 0.24 0.24 0.25 0.28"}, "peaks_in_eV_(and_Mb)": {"r²SCAN, whole hole": "534.8 (1.23), 539.4 (0.86)", "r²SCAN, half a hole": "535.0 (1.16), 539.5 (1.05)", "LAK, whole hole": "534.8 (1.22), 537.7 (0.74), 539.4 (0.82)"}, "edge_eV": {"r²SCAN, whole hole": 532.46, "r²SCAN, half a hole": 532.33, "LAK, whole hole": 532.43}, "mean_energy_eV": {"r²SCAN, whole hole": 538.48, "r²SCAN, half a hole": 538.83, "LAK, whole hole": 538.46}}], "mean_spectrum_of_those_atoms": {"cross-section_in_Mb_at_every_0.5_eV_from_528_eV": {"r²SCAN, whole hole": "0.00 0.00 0.00 0.00 0.00 0.00 0.02 0.08 0.19 0.36 0.61 0.87 1.01 1.04 0.96 0.82 0.75 0.76 0.80 0.80 0.78 0.75 0.70 0.65 0.61 0.56 0.52 0.49 0.45 0.41 0.39 0.36 0.34 0.33 0.32 0.33 0.35 0.35 0.34 0.33 0.33", "r²SCAN, half a hole": "0.00 0.00 0.00 0.00 0.00 0.02 0.05 0.11 0.21 0.36 0.56 0.76 0.92 1.02 0.99 0.88 0.82 0.87 0.94 0.97 0.97 0.96 0.92 0.87 0.79 0.73 0.68 0.62 0.57 0.54 0.50 0.46 0.42 0.40 0.40 0.40 0.40 0.39 0.38 0.37 0.37", "LAK, whole hole": "0.00 0.00 0.00 0.00 0.00 0.01 0.03 0.09 0.21 0.39 0.63 0.85 0.98 1.01 0.94 0.80 0.73 0.74 0.77 0.76 0.74 0.71 0.67 0.63 0.59 0.54 0.51 0.48 0.43 0.40 0.39 0.36 0.33 0.32 0.32 0.33 0.35 0.34 0.33 0.32 0.32"}, "peaks_in_eV_(and_Mb)": {"r²SCAN, whole hole": "534.4 (1.05), 537.2 (0.81)", "r²SCAN, half a hole": "534.6 (1.03), 537.6 (0.97)", "LAK, whole hole": "534.4 (1.01), 537.1 (0.77)"}, "edge_eV": {"r²SCAN, whole hole": 532.21, "r²SCAN, half a hole": 532.14, "LAK, whole hole": 532.14}, "mean_energy_eV": {"r²SCAN, whole hole": 538.58, "r²SCAN, half a hole": 538.88, "LAK, whole hole": 538.56}}, "run_times": ["r²SCAN ground state, with core levels and field gradients, in VASP (168 atoms): 848 s on 16 vCPUs (AMD EPYC).", "r²SCAN single point with a core hole, and its absorption at that density, in VASP, 8 runs (168 atoms): 1,741 to 3,887 s each on 16 vCPUs (AMD EPYC, Intel Xeon).", "r²SCAN single point with half a core hole, and its absorption at that density, in VASP, 8 runs (168 atoms): 1,392 to 3,186 s each on 16 vCPUs (AMD EPYC, Intel Xeon).", "LAK single point with a core hole, and its absorption at that density, in VASP, 8 runs (168 atoms): 2,007 to 5,416 s each on 16 vCPUs (AMD EPYC, Intel Xeon).", "LAK ground state, with core levels and field gradients, in VASP (168 atoms): 892 s on 16 vCPUs (AMD EPYC)."]}